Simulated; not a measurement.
{"subject": "Diffusion of O along the Σ5 (210)[001] symmetric tilt boundary of Ta (bcc)", "series": ["Solutes and the host's own atoms diffusing along the Σ5 (210)[001] symmetric tilt boundary of Ta (bcc), in which the moving element changes", "Diffusion of O along grain boundaries of Ta (bcc), in which the boundary changes", "Diffusion of O along the Σ5 (210)[001] symmetric tilt boundary of metals, in which the host changes"], "method": "Plane-wave PAW r²SCAN, at a cutoff of 540 eV, with no spin–orbit coupling, zero-point energy, tunnelling or entropy. The periodic cell has 224 sites and one defect, 12.4 Å from its images. Its size is fixed, as are the atoms at its second boundary, 14.1 Å away. The perfect crystal's cell has 128 sites, and meshes that are about as dense. A learned potential proposed the defect's forms and the hops between them, some of several atoms at once, within about 4.5 Å of the boundary. An optimiser of ours then relaxed on r²SCAN's forces the forms that might be lowest, and the forms and saddles of the lowest routes, aiming at 0.03 eV/Å, on 3 k-points and with a Gaussian smearing of 0.25 eV. Those runs had no spin. Hops in which atoms pass from site to site in a ring round the cell were left out. Each relaxed hop was traced from end to end, in steps that move no atom by more than about 1 Å, so a short one may have no points but its ends and its top. No frequencies were calculated. Each energy is a single point on 15 k-points, with a search for lower electronic states, extrapolated from a smearing of 0.15 eV. There the program solves a few k-points and interpolates to the rest, and the search's trials take a coarser mesh. The other methods are such single points on r²SCAN's deciding structures, on 15 k-points, scaled to their own volume of Ta: PBEsol (510 eV, lengths × 0.9924) and RPBE (510 eV, lengths × 1.0104). Lengths, charges and moments are r²SCAN's. A route is a chain of hops that carries O on without end, at least partly along the named direction, and its migration barrier is its highest point over that defect's lowest form. Each activation energy counts from the lowest state in its own cell, so where the boundary binds the mover it can have a higher one than the crystal and still carry more. An activation energy adds the cost of forming that defect from the lowest state of O in the same cell, with the host's atoms taken from or given to the perfect crystal. O was made to travel only as an interstitial.", "known_errors": "In random cases without a gap, a second search, twice as hard and on another potential, changed the easiest direction's value by 0.03 eV on average (2% of the mean value), and by over 0.1 eV in 4 of 32, and the other direction's by 0.02 eV on average (1% of the mean value), and by over 0.1 eV in 3 of 32. In tests, mostly of metals' grain boundaries, a new search in a cell of about twice the area changed the easiest direction's value by 0.15 eV on average (8% of the mean value), and by over 0.1 eV in 7 of 12, and the other direction's by 0.13 eV on average (6% of the mean value), and by over 0.1 eV in 3 of 11. One ordered boundary or interface at 0 K isn't a real one, which is more disordered and has many routes.", "lab_check": "This sort missed its lab check, of activation energies in metals. Differences between guests in one metal were off by 0.41 eV, or 148% of their measured size. Differences between metals' self-diffusion were off by 0.50 eV, or 54% of their measured size. Most guests' measurements are of the triple product, which includes segregation, and were compared with the route's top over the guest in the perfect crystal. The median of three of our higher-energy boundaries stood for a polycrystal. Each was taken in its easiest direction, though a real polycrystal needs the harder ones too.", "clean_boundary": {"method": "r²SCAN", "crystal": "bcc", "sigma": 5, "disorientation_deg": 36.87, "energy_J_m2": 1.432, "excess_volume_A": 0.26, "roomiest_hole_radius_A": 2.14, "roomiest_hole_radius_in_the_bulk_A": 1.85, "repeat_in_coincidence_cells": 3, "found_by": "A search of 24,190 trials on interatomic potentials, ranked by the learned PET-MAD, varied the grains' slide, the boundary's number of atoms and its repeat, at the crystal's composition. r²SCAN relaxed the lowest candidates, and this is the lowest of those that ended soundly, or the simplest that ties with it. Another form lies within 3% of its energy.", "parted_faces": "That work of separation is to the faces that its cut leaves. "}, "in_the_perfect_crystal": [{"defect": "O on a site", "searched": {"PET-MAD": {"starts": 5, "forms": 1}, "r²SCAN": {"forms": 1}}, "forms": [{"form": "A", "O": {"neighbours_A": {"Ta": [2.11, 2.17, 2.17, 2.17, 2.17]}, "next_atom_beyond_those_A": 3.71, "Voronoi_volume_A3": 13.7, "from_the_nearest_Ta_site_A": 1.55, "Bader_charge_e": -1.38}, "over_the_lowest_form_eV": {"r²SCAN": 0.0}}], "lowest_form_over_the_lowest_state_of_O_here_eV": {"r²SCAN": 2.17, "PBEsol": 2.11, "RPBE": 1.92}}, {"defect": "O as an interstitial", "searched": {"PET-MAD": {"starts": 18, "forms": 1, "paths": 9}, "r²SCAN": {"forms": 1, "paths": 1}}, "forms": [{"form": "A", "O": {"neighbours_A": {"Ta": [2.02, 2.03, 2.27, 2.27, 2.27, 2.28]}, "next_atom_beyond_those_A": 3.7, "Voronoi_volume_A3": 10.5, "Bader_charge_e": -1.43}, "over_the_lowest_form_eV": {"r²SCAN": 0.0}}], "lowest_form_over_the_lowest_state_of_O_here_eV": {"r²SCAN": 0.0, "PBEsol": 0.0, "RPBE": 0.0}, "main_hops": [{"hop": 1, "between_forms": ["A", "A"], "atoms_that_move_A": [["O", 1.65]], "O_at_the_top": {"neighbours_A": {"Ta": [2.03, 2.03, 2.03, 2.03]}, "next_atom_beyond_those_A": 3.07, "Voronoi_volume_A3": 11.5, "Bader_charge_e": -1.38}, "top_over_its_two_ends_eV": {"r²SCAN": [1.07, 1.07]}, "top_over_the_lowest_form_eV": {"r²SCAN": 1.07}}], "lowest_route_in_any_direction": {"hops_in_a_repeat": 2, "repeat_A": 3.3, "highest_hop": 1, "migration_barrier_eV": {"r²SCAN": 1.07, "PBEsol": 1.04, "RPBE": 0.89}}}], "at_the_boundary": [{"defect": "O on a site", "searched": {"PET-MAD": {"starts": 35, "forms": 19}, "r²SCAN": {"forms": 2}}, "forms": [{"form": "A", "O": {"height_A": 4.39, "neighbours_A": {"Ta": [2.13, 2.19, 2.21, 2.23, 2.23, 2.27]}, "next_atom_beyond_those_A": 3.61, "Voronoi_volume_A3": 11.2, "from_the_nearest_Ta_site_A": 1.48, "Bader_charge_e": -1.43}, "host_atoms_well_off_their_sites": 2, "over_the_lowest_form_eV": {"r²SCAN": 0.0}}], "lowest_form_over_the_lowest_state_of_O_here_eV": {"r²SCAN": 1.25, "PBEsol": 1.27, "RPBE": 1.12}}, {"defect": "O as an interstitial", "searched": {"PET-MAD": {"starts": 200, "forms": 76, "paths": 756}, "r²SCAN": {"forms": 30, "paths": 29, "further_tops_looked_at": 35}}, "forms": [{"form": "A", "O": {"height_A": 4.27, "neighbours_A": {"Ta": [2.15, 2.18, 2.2, 2.2, 2.26, 2.29]}, "next_atom_beyond_those_A": 3.54, "Voronoi_volume_A3": 11.0, "Bader_charge_e": -1.42}, "over_the_lowest_form_eV": {"r²SCAN": 0.0}}, {"form": "B", "O": {"height_A": 0.0, "neighbours_A": {"Ta": [2.05, 2.05, 2.06, 2.24, 2.24]}, "next_atom_beyond_those_A": 3.38, "Voronoi_volume_A3": 11.8, "Bader_charge_e": -1.4}, "over_the_lowest_form_eV": {"r²SCAN": 0.28}}, {"form": "C", "O": {"height_A": 3.1, "neighbours_A": {"Ta": [2.09, 2.11, 2.12, 2.16, 2.23]}, "next_atom_beyond_those_A": 3.51, "Voronoi_volume_A3": 12.4, "Bader_charge_e": -1.4}, "over_the_lowest_form_eV": {"r²SCAN": 0.35}}, {"form": "D", "O": {"height_A": 4.36, "neighbours_A": {"Ta": [2.08, 2.1, 2.22, 2.27, 2.3, 2.31]}, "next_atom_beyond_those_A": 3.56, "Voronoi_volume_A3": 10.9, "Bader_charge_e": -1.42}, "over_the_lowest_form_eV": {"r²SCAN": 0.37}}, {"form": "E", "O": {"height_A": 3.57, "neighbours_A": {"Ta": [2.1, 2.11, 2.19, 2.26, 2.26, 2.34]}, "next_atom_beyond_those_A": 3.61, "Voronoi_volume_A3": 10.9, "Bader_charge_e": -1.43}, "over_the_lowest_form_eV": {"r²SCAN": 0.43}}, {"form": "F", "O": {"height_A": 1.5, "neighbours_A": {"Ta": [2.11, 2.14, 2.16, 2.2, 2.34]}, "next_atom_beyond_those_A": 2.83, "Voronoi_volume_A3": 11.9, "Bader_charge_e": -1.39}, "over_the_lowest_form_eV": {"r²SCAN": 0.55}}, {"form": "G", "O": {"height_A": 0.74, "neighbours_A": {"Ta": [2.1, 2.12, 2.14, 2.21, 2.24]}, "next_atom_beyond_those_A": 3.26, "Voronoi_volume_A3": 12.5, "Bader_charge_e": -1.4}, "over_the_lowest_form_eV": {"r²SCAN": 0.61}}, {"form": "H", "O": {"height_A": 1.36, "neighbours_A": {"Ta": [2.09, 2.1, 2.17, 2.19, 2.22]}, "next_atom_beyond_those_A": 2.83, "Voronoi_volume_A3": 11.7, "Bader_charge_e": -1.41}, "over_the_lowest_form_eV": {"r²SCAN": 0.68}}, {"form": "I", "O": {"height_A": 0.6, "neighbours_A": {"Ta": [2.11, 2.13, 2.14, 2.28, 2.3, 2.37]}, "next_atom_beyond_those_A": 3.35, "Voronoi_volume_A3": 11.1, "Bader_charge_e": -1.41}, "over_the_lowest_form_eV": {"r²SCAN": 0.69}}, {"form": "J", "O": {"height_A": 0.0, "neighbours_A": {"Ta": [2.02, 2.02, 2.14, 2.25, 2.25]}, "next_atom_beyond_those_A": 3.32, "Voronoi_volume_A3": 12.0, "Bader_charge_e": -1.38}, "over_the_lowest_form_eV": {"r²SCAN": 0.88}}, {"form": "K", "O": {"height_A": 3.79, "neighbours_A": {"Ta": [2.05, 2.05, 2.19, 2.26, 2.3, 2.58]}, "next_atom_beyond_those_A": 3.55, "Voronoi_volume_A3": 11.5, "Bader_charge_e": -1.4}, "over_the_lowest_form_eV": {"r²SCAN": 0.95}}, {"form": "L", "O": {"height_A": 2.27, "neighbours_A": {"Ta": [2.03, 2.05, 2.15, 2.28, 2.28]}, "next_atom_beyond_those_A": 2.76, "Voronoi_volume_A3": 11.7, "Bader_charge_e": -1.4}, "over_the_lowest_form_eV": {"r²SCAN": 1.01}}, {"form": "M", "O": {"height_A": 4.57, "neighbours_A": {"Ta": [1.99, 1.99, 2.12, 2.23, 2.26]}, "next_atom_beyond_those_A": 3.39, "Voronoi_volume_A3": 11.7, "Bader_charge_e": -1.4}, "over_the_lowest_form_eV": {"r²SCAN": 1.1}}], "lowest_form_over_the_lowest_state_of_O_here_eV": {"r²SCAN": 0.0, "PBEsol": 0.0, "RPBE": 0.0}, "main_hops": [{"hop": 1, "between_forms": ["H", "G"], "atoms_that_move_A": [["O", 1.74]], "O_at_the_top": {"height_A": 1.12, "neighbours_A": {"Ta": [2.05, 2.06, 2.15, 2.43]}, "next_atom_beyond_those_A": 2.76, "Voronoi_volume_A3": 13.1, "Bader_charge_e": -1.36}, "top_over_its_two_ends_eV": {"r²SCAN": [0.57, 0.65]}, "top_over_the_lowest_form_eV": {"r²SCAN": 1.25}}, {"hop": 2, "between_forms": ["I", "J"], "atoms_that_move_A": [["O", 1.69]], "O_at_the_top": {"height_A": 0.0, "neighbours_A": {"Ta": [2.06, 2.06, 2.28, 2.28]}, "next_atom_beyond_those_A": 2.68, "Voronoi_volume_A3": 12.4, "Bader_charge_e": -1.36}, "top_over_its_two_ends_eV": {"r²SCAN": [0.73, 0.54]}, "top_over_the_lowest_form_eV": {"r²SCAN": 1.42}}, {"hop": 3, "between_forms": ["B", "I"], "atoms_that_move_A": [["O", 1.87]], "O_at_the_top": {"height_A": 0.2, "neighbours_A": {"Ta": [2.02, 2.08, 2.16]}, "next_atom_beyond_those_A": 2.56, "Voronoi_volume_A3": 12.4, "Bader_charge_e": -1.33}, "top_over_its_two_ends_eV": {"r²SCAN": [1.22, 0.81]}, "top_over_the_lowest_form_eV": {"r²SCAN": 1.5}}, {"hop": 4, "between_forms": ["B", "G"], "atoms_that_move_A": [["O", 2.72]], "O_at_the_top": {"height_A": 0.62, "neighbours_A": {"Ta": [2.0, 2.02, 2.11, 2.38]}, "next_atom_beyond_those_A": 2.76, "Voronoi_volume_A3": 12.9, "Bader_charge_e": -1.35}, "top_over_its_two_ends_eV": {"r²SCAN": [1.25, 0.93]}, "top_over_the_lowest_form_eV": {"r²SCAN": 1.53}}, {"hop": 5, "between_forms": ["M", "C"], "atoms_that_move_A": [["O", 1.75]], "O_at_the_top": {"height_A": 4.02, "neighbours_A": {"Ta": [2.01, 2.01, 2.23, 2.25, 2.43]}, "next_atom_beyond_those_A": 3.0, "Voronoi_volume_A3": 12.0, "Bader_charge_e": -1.38}, "top_over_its_two_ends_eV": {"r²SCAN": [0.64, 1.38]}, "top_over_the_lowest_form_eV": {"r²SCAN": 1.74}}, {"hop": 6, "between_forms": ["K", "D"], "atoms_that_move_A": [["O", 2.2]], "O_at_the_top": {"height_A": 5.11, "neighbours_A": {"Ta": [2.01, 2.01, 2.08, 2.1]}, "next_atom_beyond_those_A": 3.01, "Voronoi_volume_A3": 11.9, "Bader_charge_e": -1.38}, "top_over_its_two_ends_eV": {"r²SCAN": [0.81, 1.39]}, "top_over_the_lowest_form_eV": {"r²SCAN": 1.76}}, {"hop": 7, "between_forms": ["F", "E"], "atoms_that_move_A": [["O", 2.3]], "O_at_the_top": {"height_A": 2.47, "neighbours_A": {"Ta": [1.97, 1.99, 2.02]}, "next_atom_beyond_those_A": 2.81, "Voronoi_volume_A3": 13.9, "Bader_charge_e": -1.31}, "top_over_its_two_ends_eV": {"r²SCAN": [1.32, 1.44]}, "top_over_the_lowest_form_eV": {"r²SCAN": 1.87}}, {"hop": 8, "between_forms": ["F", "L"], "atoms_that_move_A": [["O", 2.41]], "O_at_the_top": {"height_A": 1.72, "neighbours_A": {"Ta": [2.0, 2.03, 2.15]}, "next_atom_beyond_those_A": 2.49, "Voronoi_volume_A3": 12.7, "Bader_charge_e": -1.35}, "top_over_its_two_ends_eV": {"r²SCAN": [1.35, 0.88]}, "top_over_the_lowest_form_eV": {"r²SCAN": 1.89}}], "lowest_route_along_[001]": {"hops_in_a_repeat": 10, "repeat_A": {"[001]": 9.91, "[1-20]": 7.39}, "highest_hop": 8, "migration_barrier_eV": {"r²SCAN": 1.89, "PBEsol": 1.82, "RPBE": 1.65}}, "lowest_route_along_[1-20]": {"hops_in_a_repeat": 5, "repeat_A": {"[001]": 0.0, "[1-20]": 7.39}, "highest_hop": 4, "migration_barrier_eV": {"r²SCAN": 1.53, "PBEsol": 1.49, "RPBE": 1.29}}}], "result": {"in the perfect crystal": {"carried_in_r²SCAN_by": "O as an interstitial", "activation_energy_eV": {"r²SCAN": 1.07, "PBEsol": 1.04, "RPBE": 0.89}}, "along [001]": {"carried_in_r²SCAN_by": "O as an interstitial", "activation_energy_eV": {"r²SCAN": 1.89, "PBEsol": 1.82, "RPBE": 1.65}}, "along [1-20]": {"carried_in_r²SCAN_by": "O as an interstitial", "activation_energy_eV": {"r²SCAN": 1.53, "PBEsol": 1.49, "RPBE": 1.29}}, "segregation_energy_eV_negative_if_bound": {"r²SCAN": -0.63, "PBEsol": -0.7, "RPBE": -0.6}, "easiest_top_over_the_lowest_state_in_the_perfect_crystal_eV": {"r²SCAN": 0.9, "PBEsol": 0.79, "RPBE": 0.69}, "easiest_direction_less_the_perfect_crystal_eV": {"r²SCAN": 0.46, "PBEsol": 0.45, "RPBE": 0.4}, "agreement": "The methods agree on the sign. In r²SCAN, PBEsol and RPBE the activation energy is higher along the boundary. They span 0.06 eV, or 13% of the largest.", "with_the_segregation_energy_counted": {"about": "That difference plus the segregation energy is the change in the activation energy of the flux of O, while it's dilute and in equilibrium with the perfect crystal. A strongly bound one soon fills its sites, and then gains less.", "easiest_direction_less_the_perfect_crystal_eV": {"r²SCAN": -0.17, "PBEsol": -0.25, "RPBE": -0.2}, "agreement": "The methods agree on the sign. In r²SCAN, PBEsol and RPBE that flux has a lower activation energy along the boundary. They span 0.08 eV, or 32% of the largest."}, "log10_rates": {"about": "The common logarithm of (kT/h) exp(−E/kT), per second, with that activation energy as E. The prefactor is assumed, and entropies and correlation are left out, so it may be off by a few powers of ten.", "at_100_C": {"easiest direction": {"r²SCAN": -7.8, "PBEsol": -7.2, "RPBE": -4.5, "spread": 3.3}, "perfect crystal": {"r²SCAN": -1.6, "PBEsol": -1.2, "RPBE": 0.9, "spread": 2.5}}, "at_400_C": {"easiest direction": {"r²SCAN": 1.7, "PBEsol": 2.0, "RPBE": 3.5, "spread": 1.8}, "perfect crystal": {"r²SCAN": 5.1, "PBEsol": 5.4, "RPBE": 6.5, "spread": 1.4}}}}, "structures": {"of": "O as an interstitial, at the boundary, relaxed in r²SCAN", "cell_A": [[9.9145, 7.3898, 0.0], [-9.9145, 7.3898, 0.0], [0.0, 0.0, 28.1144]], "boundary_at_z_A": 14.06, "symbols": "Ta Ta Ta Ta Ta Ta Ta Ta Ta Ta Ta Ta Ta Ta Ta Ta Ta Ta Ta Ta Ta Ta Ta Ta Ta Ta Ta Ta Ta Ta Ta Ta Ta Ta Ta Ta Ta Ta Ta Ta Ta Ta Ta Ta Ta Ta Ta Ta Ta Ta Ta Ta Ta Ta Ta Ta Ta Ta Ta Ta Ta Ta Ta Ta Ta Ta Ta Ta Ta Ta Ta Ta Ta Ta Ta Ta Ta Ta Ta Ta Ta Ta Ta Ta Ta Ta Ta Ta Ta Ta Ta Ta Ta Ta Ta Ta Ta Ta Ta Ta Ta Ta Ta Ta Ta Ta Ta Ta Ta Ta Ta Ta Ta Ta Ta Ta Ta Ta Ta Ta Ta Ta Ta Ta Ta Ta Ta Ta Ta Ta Ta Ta Ta Ta Ta Ta Ta Ta Ta Ta Ta Ta Ta Ta Ta Ta Ta Ta Ta Ta Ta Ta Ta Ta Ta Ta Ta Ta Ta Ta Ta Ta Ta Ta Ta Ta Ta Ta Ta Ta Ta Ta Ta Ta Ta Ta Ta Ta Ta Ta Ta Ta Ta Ta Ta Ta Ta Ta Ta Ta Ta Ta Ta Ta Ta Ta Ta Ta Ta Ta Ta Ta Ta Ta Ta Ta Ta Ta Ta Ta Ta Ta Ta Ta Ta Ta Ta Ta Ta Ta Ta Ta Ta Ta O", "lowest_form_A": [[2.48, 3.05, 0.0], [7.44, 1.54, 0.0], [0.8, 0.69, 0.02], [6.15, 6.2, 0.55], [5.23, 3.34, 0.74], [7.93, 4.27, 1.31], [3.5, 5.59, 1.38], [0.66, 5.25, 1.45], [4.3, 5.25, 26.66], [1.45, 5.59, 26.74], [6.94, 4.27, 26.8], [9.64, 3.34, 27.37], [8.72, 6.2, 27.56], [4.16, 0.69, 28.09], [2.48, 10.44, 0.0], [7.44, 8.93, 0.0], [0.8, 8.08, 0.02], [6.15, 13.59, 0.55], [5.23, 10.73, 0.74], [7.93, 11.66, 1.31], [3.5, 12.98, 1.38], [0.66, 12.64, 1.45], [4.3, 12.64, 26.66], [1.45, 12.98, 26.74], [6.94, 11.66, 26.8], [9.64, 10.73, 27.37], [8.72, 13.59, 27.56], [4.16, 8.08, 28.09], [8.53, 7.22, 2.2], [0.12, 2.44, 2.25], [2.09, 0.39, 2.35], [5.33, 0.46, 2.43], [3.68, 2.68, 2.87], [7.1, 2.39, 3.01], [5.55, 4.85, 3.44], [2.06, 4.77, 3.75], [8.81, 4.67, 3.84], [0.42, 6.95, 4.45], [3.7, 7.0, 4.5], [7.04, 7.0, 4.56], [2.0, 1.86, 5.06], [5.36, 1.85, 5.16], [8.76, 1.79, 5.17], [3.73, 4.07, 5.8], [7.06, 4.03, 5.87], [0.45, 4.04, 6.05], [2.09, 6.29, 6.66], [5.39, 6.25, 6.67], [8.69, 6.24, 6.7], [3.7, 1.1, 7.33], [0.42, 1.11, 7.4], [7.05, 1.06, 7.38], [5.39, 3.24, 7.85], [2.08, 3.34, 8.14], [8.7, 3.29, 8.21], [3.8, 5.56, 8.88], [0.4, 5.54, 8.89], [6.96, 5.5, 8.99], [2.07, 0.36, 9.5], [8.65, 0.4, 9.57], [5.35, 0.41, 9.61], [3.82, 2.7, 10.21], [6.98, 2.65, 10.29], [0.6, 2.53, 10.62], [2.11, 4.99, 11.05], [8.65, 4.72, 11.19], [0.34, 6.93, 11.63], [7.08, 7.0, 11.74], [5.13, 4.92, 11.82], [3.57, 0.15, 11.86], [5.63, 2.1, 12.64], [8.46, 1.81, 12.68], [2.98, 3.11, 12.75], [0.28, 4.04, 13.33], [1.2, 1.19, 13.52], [5.79, 6.71, 14.06], [7.44, 4.33, 14.07], [2.49, 5.83, 14.07], [9.13, 6.69, 14.09], [3.76, 1.17, 14.62], [4.69, 4.04, 14.81], [2.0, 3.11, 15.38], [6.41, 1.8, 15.45], [9.25, 2.12, 15.51], [1.38, 0.15, 16.27], [9.8, 4.93, 16.31], [7.82, 6.99, 16.42], [4.59, 6.92, 16.5], [6.23, 4.71, 16.94], [2.82, 4.99, 17.08], [4.37, 2.53, 17.52], [7.85, 2.61, 17.82], [1.11, 2.72, 17.92], [9.5, 0.43, 18.5], [6.21, 0.38, 18.56], [2.87, 0.38, 18.62], [7.9, 5.51, 19.13], [4.56, 5.53, 19.24], [1.16, 5.58, 19.24], [6.16, 3.3, 19.89], [2.86, 3.35, 19.98], [9.46, 3.34, 20.1], [7.82, 1.09, 20.72], [4.52, 1.12, 20.73], [1.22, 1.14, 20.77], [6.18, 6.24, 21.42], [9.48, 6.26, 21.45], [2.86, 6.29, 21.46], [4.5, 4.04, 22.08], [7.82, 4.03, 22.21], [1.2, 4.08, 22.29], [6.12, 1.8, 22.94], [9.51, 1.85, 22.94], [2.94, 1.87, 23.06], [7.83, 7.0, 23.56], [1.25, 7.0, 23.63], [4.54, 6.95, 23.68], [6.06, 4.66, 24.27], [2.88, 4.77, 24.36], [9.32, 4.85, 24.66], [7.77, 2.4, 25.1], [1.27, 2.68, 25.24], [9.54, 0.46, 25.68], [2.86, 0.39, 25.76], [4.84, 2.45, 25.86], [6.34, 7.22, 25.92], [8.54, 14.61, 2.2], [0.13, 9.84, 2.25], [2.1, 7.78, 2.35], [5.33, 7.85, 2.43], [3.69, 10.06, 2.88], [7.1, 9.78, 3.02], [5.55, 12.23, 3.45], [2.07, 12.15, 3.75], [8.8, 12.04, 3.85], [0.41, 14.34, 4.44], [3.7, 14.37, 4.48], [7.04, 14.38, 4.55], [2.02, 9.26, 5.07], [5.36, 9.24, 5.18], [8.75, 9.19, 5.19], [3.76, 11.46, 5.83], [7.05, 11.41, 5.92], [0.46, 11.43, 6.04], [2.09, 13.67, 6.66], [5.38, 13.64, 6.67], [8.69, 13.63, 6.71], [3.73, 8.51, 7.37], [0.43, 8.5, 7.4], [7.06, 8.47, 7.42], [5.42, 10.72, 8.02], [2.08, 10.73, 8.15], [8.71, 10.69, 8.24], [3.79, 12.95, 8.88], [0.38, 12.91, 8.89], [6.96, 12.9, 9.0], [2.09, 7.78, 9.54], [8.67, 7.78, 9.59], [5.39, 7.82, 9.63], [3.85, 10.09, 10.21], [7.04, 10.01, 10.32], [0.54, 9.94, 10.58], [2.13, 12.36, 11.04], [8.65, 12.1, 11.19], [0.39, 14.31, 11.64], [7.04, 14.38, 11.71], [5.08, 12.32, 11.81], [3.63, 7.49, 11.87], [5.62, 9.52, 12.61], [8.47, 9.2, 12.7], [2.97, 10.48, 12.74], [0.27, 11.42, 13.32], [1.2, 8.56, 13.5], [5.76, 14.08, 14.04], [7.43, 11.72, 14.05], [2.47, 13.22, 14.06], [9.12, 14.08, 14.09], [3.77, 8.57, 14.61], [4.68, 11.43, 14.8], [1.99, 10.49, 15.37], [6.41, 9.2, 15.45], [9.26, 9.52, 15.52], [1.38, 7.55, 16.26], [9.8, 12.33, 16.32], [7.82, 14.38, 16.41], [4.59, 14.3, 16.5], [6.23, 12.09, 16.93], [2.82, 12.37, 17.08], [4.36, 9.92, 17.51], [7.84, 10.01, 17.82], [1.11, 10.11, 17.91], [9.5, 7.82, 18.51], [6.21, 7.78, 18.56], [2.87, 7.77, 18.63], [7.9, 12.9, 19.12], [4.56, 12.92, 19.24], [1.16, 12.97, 19.23], [6.16, 10.69, 19.89], [2.86, 10.74, 19.97], [9.46, 10.73, 20.11], [7.81, 8.48, 20.72], [4.52, 8.51, 20.74], [1.22, 8.53, 20.77], [6.18, 13.63, 21.41], [9.48, 13.65, 21.45], [2.86, 13.68, 21.46], [4.5, 11.43, 22.08], [7.82, 11.42, 22.21], [1.2, 11.47, 22.29], [6.12, 9.19, 22.94], [9.51, 9.24, 22.94], [2.94, 9.26, 23.06], [7.83, 14.39, 23.56], [1.25, 14.38, 23.63], [4.54, 14.34, 23.68], [6.06, 12.05, 24.26], [2.88, 12.16, 24.36], [9.32, 12.24, 24.66], [7.77, 9.78, 25.1], [1.27, 10.06, 25.24], [9.54, 7.85, 25.68], [2.86, 7.78, 25.77], [4.84, 9.84, 25.87], [6.34, 14.62, 25.92], [5.39, 4.18, 9.79]], "top_of_the_easiest_route_A": [[2.48, 3.05, 0.0], [7.44, 1.54, 0.0], [0.8, 0.69, 0.02], [6.15, 6.2, 0.55], [5.23, 3.34, 0.74], [7.93, 4.27, 1.31], [3.5, 5.59, 1.38], [0.66, 5.25, 1.45], [4.3, 5.25, 26.66], [1.45, 5.59, 26.74], [6.94, 4.27, 26.8], [9.64, 3.34, 27.37], [8.72, 6.2, 27.56], [4.16, 0.69, 28.09], [2.48, 10.44, 0.0], [7.44, 8.93, 0.0], [0.8, 8.08, 0.02], [6.15, 13.59, 0.55], [5.23, 10.73, 0.74], [7.93, 11.66, 1.31], [3.5, 12.98, 1.38], [0.66, 12.64, 1.45], [4.3, 12.64, 26.66], [1.45, 12.98, 26.74], [6.94, 11.66, 26.8], [9.64, 10.73, 27.37], [8.72, 13.59, 27.56], [4.16, 8.08, 28.09], [8.54, 7.22, 2.2], [0.12, 2.44, 2.25], [2.09, 0.39, 2.35], [5.33, 0.46, 2.43], [3.69, 2.67, 2.87], [7.1, 2.39, 3.01], [5.55, 4.84, 3.45], [2.08, 4.76, 3.75], [8.8, 4.66, 3.85], [0.43, 6.94, 4.44], [3.71, 6.98, 4.49], [7.04, 6.99, 4.56], [2.02, 1.86, 5.06], [5.36, 1.84, 5.16], [8.76, 1.78, 5.16], [3.76, 4.07, 5.82], [7.05, 4.01, 5.9], [0.46, 4.03, 6.04], [2.11, 6.27, 6.66], [5.39, 6.24, 6.67], [8.69, 6.22, 6.69], [3.73, 1.12, 7.34], [0.43, 1.1, 7.37], [7.06, 1.07, 7.38], [5.41, 3.32, 8.0], [2.09, 3.34, 8.14], [8.73, 3.28, 8.19], [3.81, 5.57, 8.89], [0.4, 5.51, 8.88], [6.98, 5.46, 9.0], [2.06, 0.37, 9.48], [8.67, 0.35, 9.55], [5.36, 0.39, 9.59], [3.83, 2.69, 10.18], [7.04, 2.56, 10.24], [0.57, 2.52, 10.6], [2.17, 4.98, 11.04], [8.68, 4.67, 11.17], [0.37, 6.9, 11.61], [7.06, 6.99, 11.69], [5.11, 4.9, 11.8], [3.51, 0.08, 11.82], [5.51, 1.96, 12.48], [8.51, 1.82, 12.64], [2.9, 3.07, 12.72], [0.25, 4.04, 13.32], [1.16, 1.17, 13.5], [5.8, 6.75, 14.04], [7.7, 4.36, 14.55], [2.5, 5.81, 14.06], [9.11, 6.75, 14.13], [3.73, 1.15, 14.58], [4.66, 4.0, 14.82], [1.97, 3.08, 15.37], [6.4, 1.73, 15.48], [9.28, 2.1, 15.51], [1.37, 0.15, 16.27], [9.82, 4.92, 16.45], [7.84, 6.97, 16.48], [4.59, 6.9, 16.48], [6.19, 4.72, 17.0], [2.8, 4.98, 17.07], [4.31, 2.5, 17.49], [7.85, 2.63, 17.78], [1.1, 2.72, 17.92], [9.49, 0.43, 18.49], [6.2, 0.4, 18.54], [2.87, 0.37, 18.64], [7.88, 5.54, 19.18], [4.54, 5.53, 19.25], [1.15, 5.58, 19.23], [6.16, 3.3, 19.89], [2.86, 3.34, 19.98], [9.46, 3.35, 20.07], [7.82, 1.1, 20.71], [4.53, 1.12, 20.74], [1.22, 1.14, 20.78], [6.17, 6.25, 21.43], [9.48, 6.27, 21.46], [2.85, 6.29, 21.46], [4.49, 4.04, 22.08], [7.82, 4.03, 22.2], [1.19, 4.09, 22.3], [6.12, 1.8, 22.94], [9.51, 1.86, 22.94], [2.94, 1.87, 23.06], [7.82, 7.0, 23.57], [1.24, 7.0, 23.62], [4.54, 6.95, 23.68], [6.06, 4.66, 24.27], [2.88, 4.77, 24.37], [9.33, 4.85, 24.66], [7.77, 2.4, 25.09], [1.27, 2.68, 25.24], [9.54, 0.46, 25.69], [2.86, 0.39, 25.77], [4.84, 2.45, 25.87], [6.33, 7.23, 25.92], [8.54, 14.62, 2.2], [0.13, 9.84, 2.26], [2.1, 7.78, 2.35], [5.33, 7.85, 2.43], [3.69, 10.06, 2.87], [7.1, 9.78, 3.01], [5.55, 12.23, 3.45], [2.07, 12.15, 3.74], [8.81, 12.04, 3.85], [0.42, 14.33, 4.43], [3.71, 14.37, 4.48], [7.04, 14.38, 4.55], [2.03, 9.24, 5.06], [5.36, 9.23, 5.17], [8.76, 9.18, 5.17], [3.76, 11.46, 5.82], [7.05, 11.41, 5.91], [0.46, 11.41, 6.02], [2.1, 13.66, 6.65], [5.39, 13.64, 6.66], [8.7, 13.61, 6.69], [3.74, 8.51, 7.35], [0.44, 8.48, 7.37], [7.06, 8.46, 7.39], [5.41, 10.71, 8.0], [2.09, 10.72, 8.13], [8.72, 10.67, 8.22], [3.78, 12.95, 8.88], [0.4, 12.89, 8.87], [6.97, 12.87, 8.98], [2.09, 7.76, 9.5], [8.66, 7.75, 9.55], [5.38, 7.79, 9.61], [3.85, 10.09, 10.2], [7.02, 9.98, 10.28], [0.57, 9.91, 10.58], [2.12, 12.34, 11.03], [8.62, 12.08, 11.18], [0.34, 14.29, 11.62], [7.05, 14.36, 11.7], [5.08, 12.3, 11.78], [3.62, 7.5, 11.85], [5.63, 9.51, 12.59], [8.44, 9.21, 12.67], [2.98, 10.48, 12.74], [0.28, 11.45, 13.35], [1.21, 8.56, 13.48], [5.74, 14.06, 14.02], [7.46, 11.72, 14.12], [2.48, 13.21, 14.08], [9.11, 14.09, 14.06], [3.78, 8.56, 14.6], [4.69, 11.42, 14.8], [2.02, 10.48, 15.37], [6.42, 9.18, 15.44], [9.25, 9.53, 15.53], [1.4, 7.53, 16.25], [9.79, 12.32, 16.32], [7.82, 14.36, 16.39], [4.57, 14.31, 16.48], [6.22, 12.1, 16.94], [2.82, 12.36, 17.1], [4.37, 9.9, 17.5], [7.84, 10.01, 17.83], [1.15, 10.06, 17.91], [9.5, 7.83, 18.54], [6.19, 7.78, 18.57], [2.88, 7.75, 18.62], [7.89, 12.91, 19.12], [4.56, 12.92, 19.24], [1.17, 12.97, 19.26], [6.15, 10.69, 19.89], [2.87, 10.74, 19.98], [9.45, 10.74, 20.11], [7.81, 8.49, 20.74], [4.52, 8.5, 20.74], [1.22, 8.53, 20.76], [6.18, 13.64, 21.41], [9.48, 13.66, 21.44], [2.86, 13.68, 21.47], [4.5, 11.43, 22.08], [7.82, 11.43, 22.21], [1.2, 11.47, 22.29], [6.11, 9.19, 22.96], [9.51, 9.25, 22.95], [2.94, 9.26, 23.05], [7.83, 14.39, 23.55], [1.25, 14.39, 23.63], [4.54, 14.35, 23.68], [6.07, 12.06, 24.27], [2.88, 12.16, 24.37], [9.32, 12.25, 24.67], [7.77, 9.79, 25.1], [1.27, 10.06, 25.24], [9.54, 7.86, 25.69], [2.86, 7.79, 25.77], [4.83, 9.84, 25.86], [6.34, 14.62, 25.92], [6.2, 3.58, 13.44]]}, "run_times": ["search for forms and paths on the learned potential PET-MAD, 25 runs (128 to 225 atoms): 2 to 3,546 s each on 8 vCPUs (AMD EPYC, AMD EPYC 9755, Intel Xeon).", "search for forms and paths on the learned potential PET-MAD, 2 runs (225 atoms): 77 to 13,940 s each on 16 vCPUs (AMD EPYC 9755).", "force constants on the learned potential PET-MAD, from which DFT's optimiser starts, 34 runs (224 to 225 atoms): 57 to 286 s each on 8 vCPUs (AMD EPYC 9755).", "r²SCAN relaxations of forms, paths and saddles in the DFT code, 42 runs (224 to 225 atoms): 24 to 308 s each on one H100.", "r²SCAN single point, with a search for lower electronic states, in the DFT code, 27 runs (128 to 225 atoms): 57 to 191 s each on one H100.", "PBEsol stresses of the perfect crystal, for its lattice, in the DFT code (1 atoms): 38 s on 16 vCPUs (Intel Xeon).", "PBEsol single point, with a search for lower electronic states, in the DFT code, 11 runs (128 to 225 atoms): 20 to 90 s each on one H100.", "RPBE stresses of the perfect crystal, for its lattice, in the DFT code (1 atoms): 9 s on 16 vCPUs (Intel Xeon).", "RPBE single point, with a search for lower electronic states, in the DFT code, 11 runs (128 to 225 atoms): 21 to 96 s each on one H100.", "r²SCAN relaxations of forms, paths and saddles in the DFT code, in which at least one calculation stopped for want of memory, 3 runs: 539 to 636 s each on 8 vCPUs (AMD EPYC 9755).", "r²SCAN relaxations of forms, paths and saddles in the DFT code, 3 runs (128 to 129 atoms): 620 to 1,232 s each on 16 vCPUs (Intel Xeon 6975P-C)."]}